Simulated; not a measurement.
{"property": "core-level binding energies and their shifts (XPS)", "molecule": "In(NMe2)3", "molecule_name": "tris(dimethylamido)indium", "structure_from": "One conformer of a single free molecule, which r²SCAN+rVV10 in our DFT code relaxed from the learned potential OrbMol's. Some such vapours are largely dimers, and some of these compounds may never have been made.", "series": ["Core levels of compounds of In, as free molecules, changing the ligands", "Core levels of the compounds M(NMe2)3, as free molecules, changing the central atom M"], "definition": "A binding energy is the energy that takes one electron out of that atom's core shell, with the other electrons relaxed and the nuclei held, as in the main line of an X-ray photoelectron spectrum (XPS). It counts from the vacuum level. A shift is this line less the other, so that a positive one is a higher binding energy. Its initial-state part is the change in the depth of the shell's Kohn–Sham level without a hole, and its final-state part is the rest, which is negative where the hole is better screened. Satellites, multiplets and vibrations are left out.", "method": "Plane-wave PAW DFT in VASP 6.6.1, in r²SCAN, HSE06, RPBE and PBEsol, all on that one structure, with a cutoff of 450 eV, real-space projectors, Gaussian smearing of 0.05 eV and a cube 18 Å wide, with the Coulomb kernel cut off. The PAW files are In_d, C, N_GW and H. Each energy is the difference of two self-consistent total energies, with and without the hole (ΔSCF). The hole is spherical and has no spin, and the rest of the core is frozen. The runs have no spin. The electron leaves the molecule. With a hole the bands' fillings are held, with few or no empty bands, so VASP's warnings of too few bands and of their order are expected. The energy is minimised until a step gains under 3 meV, or for at most 40 steps (twice, if those still gain over 30), in PBEsol from the ground state's orbitals, and then in each other functional from the last one's. That aims at the state which grows out of the ground state, though where the hole pulls an empty level down, electrons can drift into it. Charges are Bader's, from critic2, and count the hole's own. They're only a rough guide to a shift, since a hole makes its atom's basin swell, and the border between two atoms of one element moves easily.", "scale": "The calculation gives only differences, so each functional is made to match one measured line of each element, which no shift depends on: In 3d5/2 at 443.9 eV from the Fermi level in indium (as given by the X-Ray Data Booklet), with HSE06 made to match r²SCAN on InMe3 gas instead; C 1s at 290.84 eV in CH4 gas (as given by Wang and Chong, 2025); N 1s at 405.52 eV in NH3 gas (as given by Jana and Herbert, 2023). ", "known_errors": "Our lab check was on free molecules. r²SCAN missed 90 measured shifts between two gases or two atoms of one by 0.14 eV on average, or 7% of their mean size (HSE06 by 0.16 eV, RPBE by 0.21 eV and PBEsol by 0.17 eV), and by 0.8 at most, and had the right sign in 86 of the 86 of 0.2 eV or more. That met our own marks. It didn't cover all of this molecule's elements. The scale of In is set in a metallic crystal, and carries over to other materials less well. On such scales r²SCAN's binding energies of gases were off from measurements by -0.1 to +0.1 eV for Sn, -1.2 to -0.3 eV for Ti, -1.1 to -0.3 eV for Cr, +0.3 to +0.4 eV for Fe and +0.2 to +0.9 eV for Co (at most 0.3%), and no other element was tested. A distance between such a line and another element's has that error too, and shifts between like compounds should be surer. On the molecules by which we chose the PAW files, r²SCAN's shifts differed on average from those of all-electron PySCF, whose whole core relaxes, by 0.04 eV for In (2%; 3 molecules; 0.08 eV in the final-state part alone), 0.05 eV for C (1%; 10 molecules; 0.03 eV in the final-state part alone) and 0.04 eV for N (1%; 8 molecules; 0.02 eV in the final-state part alone). A line also depends on its structure: bonds 0.02 Å shorter moved one molecule's Hf 4f by 0.22 eV.", "lines": [{"line": "In 3d5/2", "atom": "In1", "which_is": "In bonded to 3 N", "atoms_like_it_with_itself": 1, "bond_lengths_ang": {"N": [2.04, 2.04, 2.04]}, "binding_energy_eV": {"r²SCAN": 450.1, "HSE06": 450.22, "RPBE": 450.01, "PBEsol": 450.07}, "shifts": [{"from": "free InMe3's In bonded to 3 C", "eV": {"r²SCAN": -0.39, "HSE06": -0.28, "RPBE": -0.39, "PBEsol": -0.44}, "initial-state_part_in_r²SCAN_eV": -0.01, "final-state_part_in_r²SCAN_eV": -0.38}], "in_r²SCAN": {"bader_charge_without_and_with_the_hole_e": [1.51, 1.83]}}, {"line": "C 1s", "atom": "C2", "which_is": "C bonded to 3 H and N", "atoms_like_it_with_itself": 6, "bond_lengths_ang": {"H": [1.09, 1.1, 1.1], "N": [1.45]}, "binding_energy_eV": {"r²SCAN": 290.94, "HSE06": 290.96, "RPBE": 290.86, "PBEsol": 290.93}, "shifts": [{"from": "free CH4's C bonded to 4 H", "eV": {"r²SCAN": 0.1, "HSE06": 0.12, "RPBE": 0.02, "PBEsol": 0.09}, "initial-state_part_in_r²SCAN_eV": 0.95, "final-state_part_in_r²SCAN_eV": -0.85}], "in_r²SCAN": {"bader_charge_without_and_with_the_hole_e": [0.4, -0.74]}}, {"line": "N 1s", "atom": "N3", "which_is": "N bonded to 2 C and In", "atoms_like_it_with_itself": 3, "bond_lengths_ang": {"C": [1.45, 1.45], "In": [2.04]}, "binding_energy_eV": {"r²SCAN": 403.22, "HSE06": 403.28, "RPBE": 403.16, "PBEsol": 403.41}, "shifts": [{"from": "free NH3's N bonded to 3 H", "eV": {"r²SCAN": -2.3, "HSE06": -2.24, "RPBE": -2.36, "PBEsol": -2.11}, "initial-state_part_in_r²SCAN_eV": 0.06, "final-state_part_in_r²SCAN_eV": -2.36}], "in_r²SCAN": {"bader_charge_without_and_with_the_hole_e": [-1.25, -1.18]}}], "agreement_of_the_functionals": {"shifts_whose_sign_they_agree_on": 2, "shifts_whose_sign_they_disagree_on": 0, "other_shifts_within_0.1_eV_of_zero_in_one_or_more": 1, "their_mean_span": "0.17 eV, or 18% of the shifts' mean size"}, "structure": {"about": "In Å. The atoms with lines are numbered.", "atoms": ["In1 0.00 0.00 0.00", "C2 -2.99 -0.54 0.00", "N3 1.77 -0.94 0.36", "N -1.72 -0.91 0.59", "C -1.88 -1.48 1.90", "H -3.65 -1.41 -0.07", "H -3.54 0.22 0.60", "H -2.86 -0.14 -1.00", "H -0.91 -1.75 2.33", "H -2.49 -2.40 1.86", "H -2.38 -0.81 2.61", "C 1.81 -2.20 1.08", "C 3.01 -0.21 0.48", "H 2.62 -2.83 0.69", "H 1.99 -2.08 2.16", "H 0.87 -2.74 0.95", "H 3.84 -0.80 0.05", "H 3.29 0.01 1.52", "H 2.97 0.74 -0.06", "C 1.11 1.75 -2.23", "N -0.08 1.39 -1.49", "C -1.07 2.44 -1.50", "H 0.85 1.97 -3.27", "H 1.61 2.64 -1.83", "H 1.82 0.92 -2.24", "H -0.69 3.39 -1.08", "H -1.39 2.65 -2.53", "H -1.96 2.15 -0.93"]}, "run_times": ["the ground state of a molecule in VASP, in PBEsol and then RPBE and then r²SCAN and then HSE06 (28 atoms): 424 s on 16 vCPUs (Intel Xeon).", "a core hole of a molecule in VASP, in PBEsol and then RPBE and then r²SCAN and then HSE06, 3 runs (28 atoms): 262 to 338 s each on 16 vCPUs (AMD EPYC, Intel Xeon)."]}